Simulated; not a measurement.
{"title": "Co-reactant's ligand exchange, on α-cristobalite SiO₂(101) with 4.9 single silanols per nm²: first Cu(acac)₂ binds at O–H and loses acac as Hacac; and in this step H₂ replaces the grafted group's acac with H, releasing Hacac", "sort": "co-reactant's ligand exchange", "process": "Steps of this sort occur in a co-reactant's half-cycle of atomic layer deposition. These molecules and this surface are one of many combinations that were calculated for comparison, and need not be a working process.", "equation": "O–Cu(acac)* + H₂ → O–CuH* + Hacac", "notation": "A star marks what is bound to the surface. The atoms before a grafted atom count the surface's hydrogens that its ligands have taken, and it may be bonded to more. acac is acetylacetonato.", "surface": "α-cristobalite SiO₂(101) with 4.9 single silanols per nm², carrying the product of O–H* + Cu(acac)₂ → O–Cu(acac)* + Hacac. Its Cu atom is bonded to one O of the face's own", "molecules": ["Cu(acac)₂, bis(acetylacetonato)copper", "H₂, hydrogen", "Hacac, acetylacetone (enol)"], "series": [{"series": "on α-cristobalite SiO₂(101) with 4.9 single silanols per nm²: first M(acac)₂ binds at O–H and loses acac as Hacac; and in this step H₂ replaces the grafted group's acac with H, releasing Hacac", "what_changes": "the central atom M", "here": "Cu"}, {"series": "on α-cristobalite SiO₂(101) with 4.9 single silanols per nm²: first CuL₂ binds at O–H and loses L as HL; and in this step H₂ replaces the grafted group's L with H, releasing HL", "what_changes": "the ligand L", "here": "acac"}, {"series": "on α-cristobalite SiO₂(101) with 4.9 single silanols per nm²: first Cu(acac)₂ binds at O–H and loses acac as Hacac; and in this step HY replaces the grafted group's acac with Y, releasing Hacac", "what_changes": "the molecule HY", "here": "H₂"}], "method": {"slab": "The slab was cut from the bulk crystal, with two sheets of tetrahedra. Its lowest layers are held at the bulk's places, and their cut bonds are capped with H. Its top was annealed with the learned potential PET-MAD-S 1.6, and r²SCAN+rVV10 then chose among several forms. The cell has r²SCAN+rVV10's own lattice constants. For this record DFT relaxed all but the 40 held atoms of the slab's 126 (CuSi₃₂C₅H₂₂O₆₆), in a periodic cell of 12.86 by 12.86 Å at 99° (1.63 nm²) that is 25 Å high.", "dft": "Plane-wave PAW DFT in our DFT code, with a cutoff of 540 eV (around which the plane waves fade out), the Γ point alone, Gaussian smearing of 0.01 eV and a dipole correction. Each gas is one molecule in a box, at the same cutoff. Structures were converged on r²SCAN+rVV10's own forces, to 0.03 eV/Å unless a doubt says otherwise, by our optimiser, in which a learned potential only chooses the next point. Each energy is then a single point with a search for lower electronic states, magnetic ones included. The values in HSE06-D3(BJ), rev-vdW-DF2, RPBE and ωB97M-V are such single points on r²SCAN+rVV10's structures, and not those methods' own minima or saddles. RPBE has no dispersion term, so can put a state that dispersion binds, as it does a large adsorbed molecule, far too high.", "search": "Paths were searched with the potential PET-MAD (PET-MAD-S 1.6, learned from r²SCAN without spin), with D3(BJ) added. From 2 choices of reacting atoms it relaxed 283 poses with the bonds half made, tried to climb from 35 of them to saddles, and drove the bonds from 20 other starts, and found 49 paths, repeats included. A second learned potential made 150 further searches for saddles and relaxed 200 poses of the adsorbed gas. 7 of the lowest paths were then tried in DFT. The record gives one that runs downhill from the gas if there is one, and otherwise the lowest, preferring those without side reactions. Each saddle has a negative curvature in DFT, and was followed down on both sides. A lower path, or another reaction altogether, may exist. Any barrier between the gas and the path's start wasn't searched for in DFT.", "clusters": "A value “on a cluster” is the slab's in ωB97M-V, plus the named method's less ωB97M-V's on C5H14CuO4Si, which is cut from each structure around the reacting atoms, with H on its 4 cut bonds. A gas is its own cluster. Those runs are our DFT code's, all-electron and scalar-relativistic, with the functionals in x2c-TZVPPall with added diffuse functions, and with no counterpoise correction. CCSD(T) is on restricted Hartree–Fock orbitals, with a frozen core and frozen natural orbitals, in x2c-TZVPPall, and MP2 adds the step to x2c-QZVPPall with diffuse functions, without extrapolating. Whatever the cluster leaves out, such as most of a molecule's binding by dispersion, stays the hybrid's. As a test of the cut, the change from r²SCAN+rVV10 to ωB97M-V in the barrier differs by 0.00 eV between cluster and slab, or 0% of that value.", "zero_point_terms": "They are harmonic, from the vibrations of 18 atoms at and around the reacting bonds, with all the others held. Each is for r²SCAN+rVV10's own states, and needn't suit a method whose value is between others.", "warnings": "The optimiser's points go through the program's interface for dynamics, which can warn of a trajectory's energy whenever the search jumps to an unrelated structure. A real change of electronic state at a given structure shows against its single point, and is then listed as a doubt."}, "known_errors": ["This sort of step missed our check against measurements. Against 4 measured apparent activation energies, of silanes with silica's OH and of water with Al–CH₃, with zero-point terms added, r²SCAN+rVV10 was off by 0.27 eV on average (31% of their mean size), and too low in 2. On the same structures the error was 0.26 eV (30%) in HSE06-D3(BJ), 0.28 eV (33%) in rev-vdW-DF2, 0.48 eV (56%) in RPBE. Of 5 differences over 0.3 eV between those cases, r²SCAN+rVV10 had the right sign in 3, and was off by 0.45 eV (55%) on average. One reference was measured in supercritical CO₂, and one is our slope through two measured rates. No barrier of a metal precursor, or on a nitride, was checked. As a rough test of energies, one molecule's ligand exchanges in r²SCAN+rVV10 released this share of a whole cycle's measured heat, which includes the film's condensation: 72% for Al₂O₃.", "In 97 random steps of this kind, searched with one potential, a second search with twice the tries found a path more than 0.1 eV lower, or one with no barrier, in 16, where barriers averaged 0.9 eV. Three slower ones hadn't ended, and neither search can find a mechanism that wasn't among its routes.", "On our structures, mostly of non-metals, VASP's single points repeated 133 of r²SCAN+rVV10's barriers to 0.008 eV on average (1% of their mean size), and 159 reaction energies to 0.012 eV (1%). A finer k-mesh moved such values by under 0.01 eV on average (under 1%), and by 0.17 eV at most.", "Energies are electronic ones, extrapolated to no smearing, with no zero-point, thermal or entropy terms and no spin–orbit coupling. They hold for this slab and coverage, and the slab's size wasn't varied for this case."], "reacting_bonds": {"site_and_mechanism": "at the grafted Cu, with the molecule's hydrogen going straight to the acac", "bonds_to_form": ["H128–O119", "Cu112–H127"], "bonds_to_break": ["H127–H128"], "bonds_free_to_break_or_stay": ["Cu112–O115", "Cu112–O119"]}, "outcome": "One saddle was found on the path. The path's largest rise is from the path's start to the products apart.", "values": [{"quantity": "barrier", "definition": "The energy of the saddle less that of the path's start. That minimum lies above the reactants apart in rev-vdW-DF2, so there the rise from the gas is larger.", "eV": {"r²SCAN+rVV10": 1.16, "CCSD(T) on a cluster": 1.33, "HSE06-D3(BJ)": 1.12, "rev-vdW-DF2": 1.06, "RPBE": 1.22, "ωB97M-V": 1.32}, "agreement": "The slab's 4 methods with dispersion span 0.26 eV, or 22% of r²SCAN+rVV10's value.", "zero_point_term_to_add_eV": {"r²SCAN+rVV10": 0.07}}, {"quantity": "saddle's energy from the gas", "definition": "The energy of the saddle less that of the reactants apart. It's negative where the saddle lies below the gas's level.", "eV": {"r²SCAN+rVV10": 1.07, "CCSD(T) on a cluster": 1.18, "HSE06-D3(BJ)": 1.06, "rev-vdW-DF2": 1.09, "RPBE": 1.46, "ωB97M-V": 1.22}, "agreement": "The slab's 4 methods with dispersion agree on the sign, and span 0.16 eV, or 15% of r²SCAN+rVV10's value. RPBE, without dispersion, has the same sign as r²SCAN+rVV10.", "zero_point_term_to_add_eV": {"r²SCAN+rVV10": 0.13}}, {"quantity": "reverse barrier", "definition": "The energy of the saddle less that of the path's end.", "eV": {"r²SCAN+rVV10": 0.57, "CCSD(T) on a cluster": null, "HSE06-D3(BJ)": 0.68, "rev-vdW-DF2": 0.62, "RPBE": 0.66, "ωB97M-V": 0.81}, "agreement": "The slab's 4 methods with dispersion span 0.24 eV, or 42% of r²SCAN+rVV10's value.", "zero_point_term_to_add_eV": {"r²SCAN+rVV10": -0.09}}, {"quantity": "largest rise", "definition": "Each method's own largest rise from one state to a later one, between the reactants and the products, among the states that it calculated. In r²SCAN+rVV10 it's from the path's start to the products apart.", "eV": {"r²SCAN+rVV10": 1.67, "CCSD(T) on a cluster": null, "HSE06-D3(BJ)": 1.53, "rev-vdW-DF2": 1.43, "RPBE": 1.46, "ωB97M-V": 1.63}, "agreement": "The slab's 4 methods with dispersion span 0.24 eV, or 14% of r²SCAN+rVV10's value.", "zero_point_term_to_add_eV": {"r²SCAN+rVV10": 0.09}}, {"quantity": "adsorption energy", "definition": "The energy of the path's start less that of the reactants apart. It's negative where the gas binds, before it reacts. Only places near the reacting sites were searched.", "eV": {"r²SCAN+rVV10": -0.09, "CCSD(T) on a cluster": -0.15, "HSE06-D3(BJ)": -0.05, "rev-vdW-DF2": 0.03, "RPBE": 0.24, "ωB97M-V": -0.11}, "agreement": "The slab's 4 methods with dispersion lie on both sides of zero, and span 0.14 eV. RPBE, without dispersion, has the opposite sign to r²SCAN+rVV10.", "zero_point_term_to_add_eV": {"r²SCAN+rVV10": 0.06}}, {"quantity": "reaction energy", "definition": "The energy of the products apart less that of the reactants apart. It's negative where the step releases energy. The surface after was relaxed from this path's end, and may not be in its lowest form.", "eV": {"r²SCAN+rVV10": 1.58, "CCSD(T) on a cluster": null, "HSE06-D3(BJ)": 1.48, "rev-vdW-DF2": 1.43, "RPBE": 0.85, "ωB97M-V": 1.53}, "agreement": "The slab's 4 methods with dispersion agree on the sign, and span 0.15 eV, or 9% of r²SCAN+rVV10's value. RPBE, without dispersion, has the same sign as r²SCAN+rVV10.", "zero_point_term_to_add_eV": {"r²SCAN+rVV10": 0.15}}, {"quantity": "reaction energy before anything leaves", "definition": "The energy of the path's end less that of the reactants apart.", "eV": {"r²SCAN+rVV10": 0.5, "CCSD(T) on a cluster": null, "HSE06-D3(BJ)": 0.38, "rev-vdW-DF2": 0.47, "RPBE": 0.8, "ωB97M-V": 0.41}, "agreement": "The slab's 4 methods with dispersion agree on the sign, and span 0.12 eV, or 24% of r²SCAN+rVV10's value. RPBE, without dispersion, has the same sign as r²SCAN+rVV10.", "zero_point_term_to_add_eV": {"r²SCAN+rVV10": 0.22}}, {"quantity": "desorption energy of what leaves", "definition": "The energy of the products apart less that of the path's end. It includes the surface's relaxation afterwards, and no barrier to it was searched for.", "eV": {"r²SCAN+rVV10": 1.08, "CCSD(T) on a cluster": null, "HSE06-D3(BJ)": 1.1, "rev-vdW-DF2": 0.96, "RPBE": 0.06, "ωB97M-V": 1.12}, "agreement": "The slab's 4 methods with dispersion agree on the sign, and span 0.16 eV, or 15% of r²SCAN+rVV10's value. RPBE, without dispersion, has the same sign as r²SCAN+rVV10.", "zero_point_term_to_add_eV": {"r²SCAN+rVV10": -0.07}}], "rate_constants": {"about": "log₁₀ of rates in s⁻¹ over one saddle at one site, by harmonic transition-state theory. Each takes its method's energies, and r²SCAN+rVV10's quantum vibrations of the atoms that the zero-point terms cover, with those under 50 cm⁻¹ raised to that. The spread is that of the methods with dispersion. It isn't the whole error, since tunnelling, other paths, anharmonic motion and the other atoms' entropy are left out. None is given where a barrier is too low for the theory, or from a molecule that the method binds by under 3kT. They haven't been checked against measurements, and aren't rates of growth or etching.", "tables": [{"of": "From the gas over the saddle. It's for a free site and an ideal gas at 1 Torr, and holds while adsorbed molecules mostly desorb again. None is given where they would mostly fill the site. The products lie above this saddle, so the whole step can be far slower.", "rates": [{"celsius": 100, "log10_per_second": {"r²SCAN+rVV10": -11.9, "CCSD(T) on a cluster": -13.5, "HSE06-D3(BJ)": -11.8, "rev-vdW-DF2": -12.2, "RPBE": -17.2, "ωB97M-V": -13.9}, "spread_in_decades": 2.1}, {"celsius": 200, "log10_per_second": {"r²SCAN+rVV10": -8.7, "CCSD(T) on a cluster": -9.9, "HSE06-D3(BJ)": -8.6, "rev-vdW-DF2": -9.0, "RPBE": -12.9, "ωB97M-V": -10.3}, "spread_in_decades": 1.7}, {"celsius": 300, "log10_per_second": {"r²SCAN+rVV10": -6.6, "CCSD(T) on a cluster": -7.6, "HSE06-D3(BJ)": -6.6, "rev-vdW-DF2": -6.8, "RPBE": -10.0, "ωB97M-V": -7.9}, "spread_in_decades": 1.3}, {"celsius": 400, "log10_per_second": {"r²SCAN+rVV10": -5.1, "CCSD(T) on a cluster": -6.0, "HSE06-D3(BJ)": -5.1, "rev-vdW-DF2": -5.3, "RPBE": -8.1, "ωB97M-V": -6.2}, "spread_in_decades": 1.1}]}, {"of": "Backwards from the path's end over the saddle. The molecule can desorb instead, so this doesn't rank gases by how readily they react.", "rates": [{"celsius": 100, "log10_per_second": {"r²SCAN+rVV10": 5.9, "HSE06-D3(BJ)": 4.5, "rev-vdW-DF2": 5.3, "RPBE": null, "ωB97M-V": 2.7}, "spread_in_decades": 3.2}, {"celsius": 200, "log10_per_second": {"r²SCAN+rVV10": 7.4, "HSE06-D3(BJ)": 6.2, "rev-vdW-DF2": 6.8, "RPBE": null, "ωB97M-V": 4.8}, "spread_in_decades": 2.6}, {"celsius": 300, "log10_per_second": {"r²SCAN+rVV10": 8.3, "HSE06-D3(BJ)": 7.3, "rev-vdW-DF2": 7.8, "RPBE": null, "ωB97M-V": 6.2}, "spread_in_decades": 2.1}, {"celsius": 400, "log10_per_second": {"r²SCAN+rVV10": 8.9, "HSE06-D3(BJ)": 8.1, "rev-vdW-DF2": 8.6, "RPBE": null, "ωB97M-V": 7.2}, "spread_in_decades": 1.7}]}]}, "notes": ["A separate search over sites and conformers found no product of this equation alone that lies more than 0.05 eV below this path's.", "CCSD(T) on a cluster gave no energy for the path's end and the surface after the step. Its largest single excitations are too strong for one reference to be trusted."], "states": {"about": "All of these are r²SCAN+rVV10's, unless a key names another method. An atom's number is its place in the cell, and a bonded neighbour is any atom within about 1.3 times the sum of the covalent radii, which at a saddle can be a mere contact. Energies count from the surface before the step, with any arriving gas far away. An imaginary wavenumber is from DFT's curvature along a direction that the optimiser's model gave, so its size is a lower limit. Stiff vibrations are the harmonic ones above 1300 cm⁻¹, of the atoms around the reacting bonds alone. Atoms' moments are Hirshfeld's. A slab's gap and edges are those of the whole thin slab at its k-points, surface states and underside included, so they aren't the material's own. Where a molecule has no bound empty level, its LUMO is a state of its box. The dipole is the whole cell's, and is positive where its positive end is on top.", "in_order": [{"state": "the surface before the step", "is": "a minimum", "lengths_Å": {"Cu112–O115": 1.89, "Cu112–O119": 1.84}, "bonded_neighbours_Å": {"Cu112": "O98 1.79, O119 1.84, O115 1.89", "O115": "C114 1.28, Cu112 1.89", "O119": "C117 1.27, Cu112 1.84"}, "bader_charges_e": {"Cu112": 1.21, "O115": -1.19, "O119": -1.17}, "moments_muB": {"cell": 1.0, "Cu112": 0.65, "O115": 0.11}, "gap_eV": {"r²SCAN+rVV10": 1.72, "HSE06-D3(BJ)": 3.4}, "band_edges_from_the_vacuum_eV": {"r²SCAN+rVV10": {"highest_filled": -6.03, "lowest_empty": -4.31}, "HSE06-D3(BJ)": {"highest_filled": -6.73, "lowest_empty": -3.33}}, "dipole_e_Å": 0.61}, {"state": "the arriving gas", "is": "a molecule of H₂", "lengths_Å": {"H127–H128": 0.74}, "stiff_vibrations_per_cm": [4432], "bonded_neighbours_Å": {"H127": "H128 0.74", "H128": "H127 0.74"}, "bader_charges_e": {"H127": 0.0, "H128": 0.0}, "homo_lumo_gap_eV": {"r²SCAN+rVV10": 10.91, "HSE06-D3(BJ)": 11.49}}, {"state": "the path's start", "is": "a minimum", "energy_eV": -0.09, "lengths_Å": {"H128–O119": 3.24, "Cu112–H127": 2.77, "H127–H128": 0.74, "Cu112–O115": 1.91, "Cu112–O119": 1.89}, "bonded_neighbours_Å": {"Cu112": "O98 1.85, O119 1.89, O115 1.91, O105 2.21", "O115": "C114 1.27, Cu112 1.91", "O119": "C117 1.30, Cu112 1.89", "H127": "H128 0.74", "H128": "H127 0.74"}, "bader_charges_e": {"Cu112": 1.23, "O115": -1.16, "O119": -1.22, "H127": 0.01, "H128": -0.01, "sum over the atoms from the gas": 0.0}, "moments_muB": {"cell": 1.0, "Cu112": 0.66, "O115": 0.12}, "gap_eV": {"r²SCAN+rVV10": 1.95, "HSE06-D3(BJ)": 3.91}, "dipole_e_Å": 0.73, "other_bonds_since_the_reactants": "O105–Cu112 formed"}, {"state": "the saddle", "is": "a saddle", "energy_eV": 1.07, "lengths_Å": {"H128–O119": 1.47, "Cu112–H127": 1.65, "H127–H128": 0.88, "Cu112–O115": 1.91, "Cu112–O119": 2.77}, "angles_deg": {"H127–H128–O119": 172, "Cu112–O119–H128": 35, "H128–H127–Cu112": 83, "O115–Cu112–H127": 90, "O119–Cu112–H127": 57}, "imaginary_wavenumber_per_cm": 462, "bonded_neighbours_Å": {"Cu112": "H127 1.65, H128 1.77, O98 1.83, O115 1.91, O105 2.21", "O115": "C114 1.28, Cu112 1.91", "O119": "C117 1.28", "H127": "H128 0.88, Cu112 1.65", "H128": "H127 0.88, Cu112 1.77"}, "bader_charges_e": {"Cu112": 1.16, "O115": -1.16, "O119": -1.22, "H127": -0.24, "H128": 0.31}, "moments_muB": {"cell": 1.0, "Cu112": 0.61, "O115": 0.14}, "gap_eV": {"r²SCAN+rVV10": 1.27, "HSE06-D3(BJ)": 2.61}, "dipole_e_Å": 0.35, "other_bonds_since_the_reactants": "O105–Cu112 formed"}, {"state": "the path's end", "is": "a minimum", "energy_eV": 0.5, "lengths_Å": {"H128–O119": 1.01, "Cu112–H127": 1.49, "H127–H128": 3.37, "Cu112–O115": 1.99, "Cu112–O119": 4.1}, "bonded_neighbours_Å": {"Cu112": "H127 1.49, O98 1.86, O115 1.99", "O115": "C114 1.28, Cu112 1.99", "O119": "H128 1.01, C117 1.33", "H127": "Cu112 1.49", "H128": "O119 1.01"}, "bader_charges_e": {"Cu112": 0.96, "O115": -1.2, "O119": -1.21, "H127": -0.3, "H128": 0.65}, "moments_muB": {"cell": 1.0, "Cu112": 0.68, "H127": 0.14}, "gap_eV": {"r²SCAN+rVV10": 1.67, "HSE06-D3(BJ)": 3.43}, "dipole_e_Å": 0.36}, {"state": "the surface after the step", "is": "a minimum", "lengths_Å": {"Cu112–H127": 1.5}, "stiff_vibrations_per_cm": [1851], "bonded_neighbours_Å": {"Cu112": "H127 1.50, O98 1.81, O105 2.00", "H127": "Cu112 1.50"}, "bader_charges_e": {"Cu112": 0.91, "H127": -0.29}, "moments_muB": {"cell": 1.0, "Cu112": 0.63, "H127": 0.15}, "gap_eV": {"r²SCAN+rVV10": 1.65, "HSE06-D3(BJ)": 3.47}, "band_edges_from_the_vacuum_eV": {"r²SCAN+rVV10": {"highest_filled": -6.86, "lowest_empty": -5.21}, "HSE06-D3(BJ)": {"highest_filled": -7.77, "lowest_empty": -4.3}}, "dipole_e_Å": 0.01, "other_bonds_since_the_reactants": "O105–Cu112 formed"}, {"state": "the leaving gas", "is": "a molecule of C₅H₈O₂", "lengths_Å": {"H128–O119": 1.03}, "bonded_neighbours_Å": {"O115": "C114 1.25", "O119": "H128 1.03, C117 1.31", "H128": "O119 1.03"}, "bader_charges_e": {"O115": -1.2, "O119": -1.2, "H128": 0.64}, "homo_lumo_gap_eV": {"r²SCAN+rVV10": 4.08, "HSE06-D3(BJ)": 4.96}}]}, "structures": {"about": "Positions in Å of the reacting groups and the atoms that hold them, with the vacuum along +z. The slab is periodic in its plane, so two bonded atoms may be printed a cell apart. The minima and saddles are r²SCAN+rVV10's.", "the path's start": "O98 1.64 11.53 13.67; O105 1.12 14.47 14.14; Cu112 0.36 12.45 14.63; C113 -1.78 9.24 16.26; C114 -1.38 10.66 15.98; O115 -0.43 10.80 15.16; C116 -2.03 11.72 16.64; C117 -1.74 13.06 16.45; C118 -2.52 14.12 17.16; O119 -0.83 13.51 15.65; H120 -1.73 8.66 15.34; H121 -1.05 8.82 16.96; H122 -2.78 9.17 16.69; H123 -2.83 11.47 17.32; H124 -3.24 13.69 17.86; H125 -3.05 14.73 16.43; H126 -1.83 14.78 17.70; H127 2.53 12.98 16.26; H128 2.09 12.69 16.79", "the saddle": "O98 1.61 11.53 13.68; O105 1.18 14.52 14.18; Cu112 0.76 12.50 14.98; C113 -0.23 8.72 16.20; C114 -0.58 10.17 16.02; O115 0.44 10.95 16.04; C116 -1.92 10.52 15.84; C117 -2.49 11.78 15.65; C118 -3.96 11.85 15.34; O119 -1.89 12.91 15.71; H120 0.31 8.38 15.31; H121 0.46 8.61 17.04; H122 -1.10 8.10 16.35; H123 -2.61 9.68 15.78; H124 -4.47 10.91 15.54; H125 -4.09 12.08 14.27; H126 -4.42 12.66 15.90; H127 0.32 13.45 16.26; H128 -0.48 13.18 16.05", "the path's end": "O98 1.68 11.31 13.85; O105 1.22 14.61 14.18; Cu112 1.26 12.48 15.23; C113 -0.26 9.46 15.63; C114 -1.08 10.69 15.79; O115 -0.54 11.84 15.81; C116 -2.49 10.58 15.88; C117 -3.29 11.69 15.86; C118 -4.77 11.66 15.72; O119 -2.77 12.91 15.91; H120 -0.36 9.11 14.60; H121 0.79 9.66 15.82; H122 -0.63 8.66 16.27; H123 -2.95 9.61 15.82; H124 -5.14 10.64 15.75; H125 -5.05 12.11 14.77; H126 -5.24 12.26 16.50; H127 1.52 13.28 16.46; H128 -1.77 12.77 15.94"}, "run_times": ["search for the lowest product with the learned potential PET-MAD and D3(BJ), 2 runs (128 to 141 atoms): 426 to 915 s each on 16 vCPUs (AMD EPYC).", "first guesses at the step's saddles with the learned potential PET-MAD and D3(BJ), 2 runs (128 to 141 atoms): 303 to 388 s each on 16 vCPUs (Intel Xeon).", "relaxations with a learned potential, and not DFT, 3 runs (113 to 128 atoms): 24 to 56 s each on one shared H100.", "checks of the proposed structures with the learned potential PET-MAD and D3(BJ), 3 runs (128 to 141 atoms): 117 to 362 s each on 8 vCPUs (AMD EPYC).", "r²SCAN+rVV10 relaxation in our DFT code, with the learned potential PET-MAD choosing the steps, 17 runs (112 to 128 atoms): 32 to 762 s each on 16 vCPUs (AMD EPYC, Intel Xeon).", "r²SCAN+rVV10 single point in our DFT code, with a search for lower electronic states, 20 runs (112 to 128 atoms): 43 to 361 s each on 16 vCPUs (AMD EPYC, AMD EPYC 9755, Intel Xeon, Intel Xeon 6975P-C).", "r²SCAN+rVV10 relaxation of a molecule in our DFT code, with the learned potential PET-MAD choosing the steps, 2 runs (29 atoms): 71 to 670 s each on 16 vCPUs (AMD EPYC).", "r²SCAN+rVV10 single point of a molecule in our DFT code, with a search for lower electronic states (29 atoms): 47 s on 16 vCPUs (AMD EPYC).", "search for the step's paths with the learned potential PET-MAD and D3(BJ) (128 atoms): 3,618 s on 16 vCPUs (Intel Xeon).", "searches for saddles and their ends with a learned potential, and not DFT, 3 runs (128 atoms): 28 to 89 s each on one shared H100.", "turning groups about their bonds, with no energies: 2 s on 4 vCPUs (Intel Xeon).", "r²SCAN+rVV10 relaxation of a molecule in our DFT code, with the learned potential PET-MAD choosing the steps, 3 runs (2 to 15 atoms): 12 to 91 s each on 8 vCPUs (AMD EPYC, Intel Xeon).", "r²SCAN+rVV10 single point of a molecule in our DFT code, with a search for lower electronic states, 3 runs (2 to 15 atoms): 14 to 83 s each on 8 vCPUs (AMD EPYC, AMD EPYC 9755, Intel Xeon).", "r²SCAN+rVV10 search for saddles and their ends in our DFT code, with the learned potential PET-MAD choosing the steps (128 atoms): 8,393 s on 16 vCPUs (Intel Xeon).", "rev-vdW-DF2 single point of a molecule in our DFT code, with a search for lower electronic states, 2 runs (2 to 15 atoms): 13 to 43 s each on 8 vCPUs (AMD EPYC, Intel Xeon).", "RPBE single point of a molecule in our DFT code, with a search for lower electronic states, 2 runs (2 to 15 atoms): 9 to 20 s each on 8 vCPUs (AMD EPYC, AMD EPYC 9755).", "HSE06-D3(BJ) single point of a molecule in our DFT code, with a search for lower electronic states, 2 runs (2 to 15 atoms): 14 to 73 s each on 8 vCPUs (AMD EPYC, Intel Xeon).", "ωB97M-V single point of a molecule in our DFT code, with a search for lower electronic states, 2 runs (2 to 15 atoms): 34 to 178 s each on 8 vCPUs (AMD EPYC, Intel Xeon).", "rev-vdW-DF2 single point in our DFT code, with a search for lower electronic states (126 atoms): 149 s on 16 vCPUs (Intel Xeon).", "RPBE single point in our DFT code, with a search for lower electronic states (126 atoms): 57 s on 16 vCPUs (AMD EPYC).", "HSE06-D3(BJ) single point in our DFT code, with a search for lower electronic states (126 atoms): 19 s on one H100.", "ωB97M-V single point in our DFT code, with a search for lower electronic states (126 atoms): 38 s on one H100.", "rev-vdW-DF2 single points on 4 structures in our DFT code, with a search for lower electronic states (128 atoms): 804 s on 16 vCPUs (Intel Xeon).", "RPBE single points on 4 structures in our DFT code, with a search for lower electronic states (128 atoms): 356 s on 16 vCPUs (Intel Xeon).", "HSE06-D3(BJ) single points on 4 structures in our DFT code, with a search for lower electronic states (128 atoms): 58 s on one H100.", "ωB97M-V single points on 4 structures in our DFT code, with a search for lower electronic states (128 atoms): 151 s on one H100.", "r²SCAN+rVV10 force constants by finite differences in our DFT code, 5 runs (113 to 128 atoms): 667 to 2,206 s each on 16 vCPUs (AMD EPYC, Intel Xeon).", "r²SCAN+rVV10 force constants by finite differences in our DFT code, 2 runs (2 to 15 atoms): 28 to 746 s each on 8 vCPUs (AMD EPYC, Intel Xeon).", "single points of a molecule or a capped cluster in HSE06-D3(BJ), ωB97M-V, r²SCAN+rVV10, in a triple-zeta basis, in our DFT code, 7 runs (2 to 25 atoms): 5 to 185 s each on 8 vCPUs (AMD EPYC, AMD EPYC 9755, Intel Xeon).", "CCSD(T) of a molecule or a capped cluster in a triple-zeta basis, with MP2 in a quadruple-zeta one, in our DFT code, 4 runs (23 to 25 atoms): 360 to 1,526 s each on 32 vCPUs (AMD EPYC, Intel Xeon).", "CCSD(T) of a molecule or a capped cluster in a triple-zeta basis, with MP2 in a quadruple-zeta one, in our DFT code, 2 runs (2 to 10 atoms): 6 to 137 s each on 8 vCPUs (AMD EPYC).", "CCSD(T) of a molecule or a capped cluster in a triple-zeta basis, with MP2 in a quadruple-zeta one, in our DFT code (15 atoms): 43 s on 16 vCPUs (AMD EPYC)."]}